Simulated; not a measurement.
{"formula": "V2Mo", "space_group": "Fmmm", "property": "relaxed structure and formation energy", "method": {"name": "r²SCAN", "program": "dft", "known_error": "On alloys and other crystals with few anions or none in our tests, it missed measured formation enthalpies by 0.05 eV per atom and volumes by 1.5% on average. Its competing phases and elements may have used any of our builds. Put on one zero, their energies agreed within 0.13 meV per atom in nine of ten, but about one magnetic run in fifty ended in another state."}, "notes": ["A learned potential took the relaxation's first steps, and DFT finished it. No distortion of lower symmetry was looked for, except any that an order of spins or orbitals brings, so the crystal may be unstable against one.", "The hull is built from a list of measured and predicted phases of these elements, in the same method. Most of those were relaxed by a learned potential and then loosely by DFT, which in a few left the potential's cell as it was.", "In our tests the cohesive energies of 22 transition metals missed by 0.4 eV per atom on average, and a compound carries its elements' errors in proportion.", "The states at the Fermi level are averaged over about 0.1 eV.", "The formation energy is relative to bcc V and bcc Mo."], "structure": {"cell": {"a": 3.051, "b": 4.405, "c": 12.518}, "sites": [["V", "8i", 0, 0, 0.3299], ["Mo", "4a", 0, 0, 0]], "relaxed_in": "r²SCAN", "before_relaxation": {"source": "a calculated one, made by putting other elements into a structure from the Materials Project or the Crystallography Open Database and relaxing it with the learned potential PET-OMat", "space_group": "Fmmm", "cell": {"a": 3.075, "b": 4.401, "c": 12.611}, "sites": [["V", "8i", 0, 0, 0.3296], ["Mo", "4a", 0, 0, 0]]}}, "values": {"formation_energy_eV_per_atom": -0.071, "energy_above_hull_meV_per_atom": 34, "cohesive_energy_eV_per_atom": 5.06, "band_gap_eV": 0.0, "states_at_fermi_level_per_eV_per_atom": 1.04, "unenhanced_sommerfeld_coefficient_mJ_per_K2_per_mol_of_atoms": 2.44, "density_g_per_cm3": 7.81, "volume_Å3_per_atom": 14.02, "magnetic_order": "none", "dimensions_of_bonding": 3, "is_polar": false, "nearest_neighbours_Å": {"V–V": 2.52, "V–Mo": 2.62}, "neighbours": {"V": "10 V at 2.52 to 3.05 Å and 4 Mo (2 at 2.62 and 2 at 3.06 Å)", "Mo": "8 V (4 at 2.62 and 4 at 3.06 Å) and 6 Mo (4 at 2.68 and 2 at 3.05 Å)"}, "lowest_mixture_of_other_formulas": [{"formula": "V3Mo2", "space_group": "R-3m", "share_of_atoms": 0.8, "formation_energy_eV_per_atom": -0.121, "structure_is_by_analogy": true}, {"formula": "V14Mo", "space_group": "P-1", "share_of_atoms": 0.2, "formation_energy_eV_per_atom": -0.04, "structure_is_from": "our own calculations"}], "energy_above_that_mixture_meV_per_atom": 34}, "notes_on_the_results": {"notes": ["Another structure of this formula, one from Alexandria in space group C2/m, lies 23 meV per atom below the crystal. That structure has a formation energy of −0.094 eV per atom and 14.0 Å³ per atom, and is listed with 3 atoms in its primitive cell. On its own mesh of k-points, that structure's gap is zero in r²SCAN.", "No lower state came from starting with parallel or opposed spins."]}, "run_times": {"relaxation_and_ground_state": ["r²SCAN single point, 11 runs: from 4 s (3 atoms, 768 k-points, light settings) to 32 s (6 atoms, 384 k-points, spin-polarised, light settings) on 4 vCPUs, summing to 2.3 min.", "r²SCAN relaxation, 2 runs (3 atoms): 8 s (945 k-points, 5 steps) and 43 s (5,184 k-points, 7 steps) on 4 vCPUs.", "r²SCAN single point with band energies (3 atoms, 1,125 k-points, bands at 827 k-points): 15 s on 4 vCPUs (Intel Xeon 6975P-C).", "Together these used 14 vCPU-minutes."]}}